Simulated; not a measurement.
{"formula": "Ca4LuO(BO3)3", "space_group": "Cm", "property": "effective masses", "method": {"name": "r²SCAN without spin–orbit coupling or phonons, as the bare bands' conductivity masses, averaged over each edge's carriers at 300 K", "program": "The DFT code and BoltzTraP2 26.3.1", "known_error": "We have no test on bands as narrow as its holes', whose masses depend strongly on the functional, and whose real carriers often hop as small polarons, while in our tests the electrons' masses of 12 semiconductors were 8% off HSE06's."}, "notes": ["A carrier's mass is the harmonic mean over directions.", "The distance to the next band is the least at one k-point, among the states within 0.1 eV of the edge.", "r²SCAN puts lutetium's filled 4f level too high, so it may form the valence top here or mix into it, where a real crystal's doesn't.", "The remaining notes are on the crystal's structure and ground state.", "The gap in r²SCAN is typically 20 to 30% too narrow, by our tests."], "values": {"electron_mass_mₑ": 0.63, "electron_masses_by_direction_mₑ": {"at 7° from c": 0.44, "along b": 0.74, "at 7° from the normal to the bc plane": 0.86}, "electron_density_of_states_mass_mₑ": 0.63, "effective_density_of_conduction_states_at_300_K_per_cm3": 1.3e+19, "conduction_bottom_at": "Γ", "distance_to_the_next_conduction_band_eV": 0.82, "hole_mass_mₑ": 6.1, "hole_masses_by_direction_mₑ": {"along b": 4.2, "at 14° from [101]": 4.4, "at 28° from c": 34}, "hole_density_of_states_mass_mₑ": 8.7, "effective_density_of_valence_states_at_300_K_per_cm3": 6.4e+20, "valence_top_at": "Γ", "distance_to_the_next_valence_band_eV": 0.09}, "structure": {"cell": {"a": 8.043, "b": 15.949, "c": 3.487, "beta": 101.05}, "sites": [["Ca", "4b", 0, 0.1116, 0], ["Ca", "4b", 0.1177, 0.3172, 0.3208], ["Lu", "2a", 0.3632, 0, 0.6772], ["B", "2a", 0.7293, 0, 0.3715], ["B", "4b", 0.306, 0.1935, 0.752], ["O", "2a", 0.1943, 0, 0.1], ["O", "2a", 0.5545, 0, 0.2754], ["O", "4b", 0.146, 0.1745, 0.5559], ["O", "4b", 0.3158, 0.4253, 0.4194], ["O", "4b", 0.3318, 0.2677, 0.9531], ["O", "4b", 0.4395, 0.1386, 0.7441]], "relaxed_in": "r²SCAN", "starting_structure": "a calculated one from the Open Quantum Materials Database"}, "ground_state": {"method": "r²SCAN", "program": "dft", "energy_above_hull_meV_per_atom": 7, "magnetic_order": "none"}, "run_times": {"this_property": ["r²SCAN single point with band energies, 6 runs (18 atoms, 48 k-points): from 10 s (bands at 46 k-points) to 41 s (bands at 291 k-points) on 16 vCPUs (AMD EPYC), summing to 2.5 min.", "BoltzTraP2, band interpolation and Boltzmann transport (18 atoms, 5 bands, 585 irreducible k-points): 30 s on 4 vCPUs (AMD EPYC).", "Together these used 41 vCPU-minutes."]}}